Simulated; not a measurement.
{"formula": "TlGeVCl6", "space_group": "P312", "property": "effective masses", "method": {"name": "r²SCAN+U+rVV10 without spin–orbit coupling or phonons, as the bare bands' conductivity masses, averaged over each edge's carriers at 300 K", "program": "The DFT code and BoltzTraP2 26.3.1"}, "notes": ["A carrier's mass is the harmonic mean over directions.", "The distance to the next band is the least at one k-point, among the states within 0.1 eV of the edge.", "A density-of-states mass is that of one band with both spins which would hold as many carriers.", "Spin–orbit coupling on its heavy atoms can change the masses markedly.", "The moments are held in their order, which a real crystal may have lost at 300 K. Another order, even of nearly the same energy, can halve or double a heavy mass.", "These masses can depend strongly on the U, and with the same U two codes differed by a quarter in one of our tests. Real carriers in such a crystal may hop as small polarons, which are left out.", "Coordinates of k are in the reciprocal axes of the conventional cell.", "The remaining notes are on the crystal's structure and ground state.", "In our tests on five chlorides and bromides, the gap in r²SCAN with a U was up to 1.5 eV too narrow.", "r²SCAN+U+rVV10 can choose the wrong magnetic order, or give one to a crystal that really has none."], "caution": "Some of these results are doubtful; see the notes after them.", "structure": {"cell": {"a": 6.575, "c": 6.787}, "sites": [["Tl", "1a", 0, 0, 0], ["Ge", "1d", "1/3", "2/3", 0.5], ["V", "1f", "2/3", "1/3", 0.5], ["Cl", "6l", 0.3798, 0.0271, 0.7054]], "relaxed_in": "r²SCAN+U+rVV10 (U = 1 eV on V)", "starting_structure": "a calculated one from the Alexandria database"}, "values": {"electron_mass_mₑ": 4.0, "electron_masses_by_direction_mₑ": {"in the ab plane": 3.3, "along c": 7.0}, "electron_density_of_states_mass_mₑ": 4.1, "effective_density_of_conduction_states_at_300_K_per_cm3": 2.1e+20, "conduction_bottom_at": "near k = (0.65, −0.31, 0.07)", "distance_to_the_next_conduction_band_of_its_spin_eV": 1.51, "distance_to_the_conduction_bottom_of_the_other_spin_eV": 1.45, "hole_mass_mₑ": 2.6, "hole_masses_by_direction_mₑ": {"in the ab plane": 2.5, "along c": 2.8}, "hole_density_of_states_mass_mₑ": 3.5, "effective_density_of_valence_states_at_300_K_per_cm3": 1.6e+20, "valence_top_at": "near k = (0.35, 0.31, 0.16)", "distance_to_the_next_valence_band_of_its_spin_eV": 0.51, "distance_to_the_valence_top_of_the_other_spin_eV": 0.41}, "ground_state": {"method": "r²SCAN+U+rVV10", "program": "dft", "energy_above_hull_meV_per_atom": 74, "magnetic_order": "ferromagnetic", "kind_of_order_is_decided_in_this_method": false}, "notes_on_the_results": {"notes": ["The gap of these bands, 0.72 eV, is well under HSE06's, 1.87, but HSE06 can overstate the gaps of such compounds, so either may be the nearer.", "The remaining notes are on the crystal's structure and ground state.", "The magnetic order is undecided, since the lowest states are too close to rank with confidence.", "The gap depends on the order: in r²SCAN+U+rVV10 and on the same k-points, another state, with opposed spins and no net moment, has a gap that is 0.09 eV wider."], "on_the_method": {"known_error": "We have no test on magnets or on bands as narrow as its electrons', whose masses depend strongly on the functional and the U, and whose real carriers often hop as small polarons."}}, "run_times": {"this_property": ["r²SCAN+U+rVV10 single point with band energies, 6 runs (9 atoms, 192 k-points, spin-polarised): from 17 s (bands at 40 k-points) to 54 s (bands at 320 k-points) on 16 vCPUs (Intel Xeon), summing to 3.3 min.", "BoltzTraP2, band interpolation and Boltzmann transport (9 atoms, 3 bands, 323 irreducible k-points): 4 s on 4 vCPUs (Intel Xeon).", "Together these used 54 vCPU-minutes."]}}